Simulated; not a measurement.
{"formula": "Y6PdP2Se3", "space_group": "C2/m", "property": "electric field gradients and quadrupole couplings", "method": {"name": "r²SCAN", "program": "dft", "known_error": "In our tests on 74 crystals, 83 quadrupole couplings of various elements lay typically 10% from the measured ones, and within 25% four times in five, though small ones can be far off."}, "notes": ["The gradients are for atoms at rest. Vzz is the tensor's principal value of largest size. A site's number counts its element's sites in the structure's order."], "caution": "Some of these results are doubtful; see the notes after them.", "structure": {"cell": {"a": 17.822, "b": 4.018, "c": 8.191, "beta": 103.8}, "sites": [["Y", "4i", 0.1666, 0, 0.0968], ["Y", "4i", 0.1717, 0, 0.5717], ["Y", "4i", 0.4955, 0, 0.7573], ["Pd", "2a", 0, 0, 0], ["P", "4i", 0.3328, 0, 0.6655], ["Se", "2c", 0, 0, 0.5], ["Se", "4i", 0.3325, 0, 0.1684]], "relaxed_in": "r²SCAN", "starting_structure": "a calculated one from the Alexandria database"}, "values": {"sites": {"Y1": {"Vzz_1e21_V_per_m2": -1.19, "asymmetry": 0.04}, "Y2": {"Vzz_1e21_V_per_m2": 0.55, "asymmetry": 0.5}, "Y3": {"Vzz_1e21_V_per_m2": 1.56, "asymmetry": 0.19}, "Pd": {"Vzz_1e21_V_per_m2": null}, "P": {"Vzz_1e21_V_per_m2": 0.41, "asymmetry": 0.49, "Vzz_axis": "at 60° to its shortest bond (to Y)"}, "Se1": {"Vzz_1e21_V_per_m2": 0.94, "asymmetry": 0.1}, "Se2": {"Vzz_1e21_V_per_m2": 0.91, "asymmetry": 0.99}}}, "ground_state": {"method": "r²SCAN", "program": "dft", "energy_above_hull_meV_per_atom": 46, "magnetic_order": "none"}, "notes_on_the_results": {"notes": ["In 10²¹ V/m², Vzz comes out as −9.15 (asymmetry 0.07) at Pd. That isn't given as a value, since it's what is left of large parts that cancel, on which our codes have disagreed.", "By Löwdin's projections, P's p orbital along the axis of Vzz holds 1.37 electrons, and the two across it 1.36 each on average. These counts move charge from anions to cations, so they compare only between sites with like neighbours, and to about 0.03 electron. In our tests an imbalance of under 0.2 electron followed the gradient poorly.", "At Y1, Y2, Y3, Se1 and Se2, a coarser mesh of k-points may change the gradient by up to a quarter, or by 0.04 × 10²¹ V/m² where it is small.", "Where the asymmetry is near 1, Vzz's sign and axis say little."]}, "run_times": {"this_property": ["r²SCAN single point with electric field gradients, 2 runs (12 atoms): 14 s (288 k-points) and 26 s (756 k-points) on 16 vCPUs (AMD EPYC).", "r²SCAN single point (12 atoms, 288 k-points): 17 s on 16 vCPUs (AMD EPYC).", "Together these used 15 vCPU-minutes."]}}